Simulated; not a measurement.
{"formula": "RbH2ICl8", "space_group": "P-1", "property": "orbital make-up of the electronic states", "method": {"name": "r²SCAN+rVV10, with Löwdin's projections of the states", "program": "our DFT code", "known_error": "In our tests on 61 crystals, our DFT code and VASP agreed within 0.05 eV on a centre and 1 point on a share nine times in ten, but another choice of orbitals often changes a share by 10 to 60% of itself, and typically moves a centre by 0.1 eV, or by 0.3 for an early metal's d and 0.7 for a metal's p."}, "notes": ["Our DFT code projects the states on free atoms' orbitals, made orthogonal by Löwdin's method, and our own script averages over energy, so counts and shares are approximate.", "A shell's centre is the mean energy of the middle 80% of its filled states, over all its element's atoms, and its marks are the means around their 10% and 90% points. Its count includes its share of the bonds, so a formally empty shell has one too.", "Energies are from the valence-band top, and states are counted down to −12 eV, or −17 for Rb 4p, I 5p and Cl 3p. A shell may have gaps between its marks, so its centre is a mean and needn't be a level. Weight in a distant band can pull a mark far out, and the centre too.", "The shares of the highest filled and the lowest empty state are means over any states that are degenerate with them. Those within 0.3 eV can differ, since a flatter band nearby can outweigh that state.", "The rest of the states lies in shells that aren't named, such as most elements' outer s, or in no orbital, as between the atoms. Most metals' empty p shells aren't projected on, so their neighbours' counts and shares take in part of that weight.", "These states are calculated without spin–orbit coupling, which would split I 5p and Rb 4p.", "The remaining notes are on the crystal's structure and ground state.", "The gap of a halide in r²SCAN+rVV10 is typically 25 to 35% too narrow, by our tests.", "With spin–orbit coupling a gap in r²SCAN+rVV10 is usually too narrow, so it needn't be nearer the real one than the gap without."], "caution": "The crystal's structure or ground state is in some doubt; see the notes after the results.", "values": {"filled_shells": {"Rb 4p": {"electrons_per_atom": 6.0, "centre_eV": -8.9, "lower_mark_eV": -9.0, "upper_mark_eV": -8.8}, "H 1s": {"electrons_per_atom": 0.4, "centre_eV": -5.11, "lower_mark_eV": -5.5, "upper_mark_eV": -4.9}, "I 5p": {"electrons_per_atom": 3.3, "centre_eV": null, "lower_mark_eV": null, "upper_mark_eV": -5.1}, "Cl 3p": {"electrons_per_atom": 5.4, "centre_eV": -1.62, "lower_mark_eV": -4.5, "upper_mark_eV": -0.5}}, "shares_within_0.3_eV_of_the_valence_band_top_percent": {"Cl 3p": 89, "the rest": 11}, "shares_within_0.3_eV_of_the_conduction_band_bottom_percent": {"Cl 3p": 51, "I 5p": 43, "the rest": 6}, "shares_of_the_highest_filled_state_percent": {"Cl 3p": 88, "the rest": 12}, "shares_of_the_lowest_empty_state_percent": {"Cl 3p": 50, "I 5p": 44, "the rest": 6}}, "structure": {"cell": {"a": 6.273, "b": 6.209, "c": 9.021, "alpha": 78.26, "beta": 76.3, "gamma": 78.45}, "sites": [["Rb", "1a", 0, 0, 0], ["H", "2i", 0.2933, 0.5346, 0.7302], ["I", "1b", 0, 0, 0.5], ["Cl", "2i", 0.2582, 0.0859, 0.6429], ["Cl", "2i", 0.2209, 0.1724, 0.2505], ["Cl", "2i", 0.2435, 0.6349, 0.4744], ["Cl", "2i", 0.3004, 0.4815, 0.8764]], "relaxed_in": "r²SCAN+rVV10", "starting_structure": "a calculated one from the Alexandria database"}, "ground_state": {"method": "r²SCAN+rVV10", "program": "our DFT code", "energy_above_hull_meV_per_atom": 32, "magnetic_order": "none"}, "notes_on_the_results": {"notes": ["Part of I 5p lies far down, among the s bands, which pull its lower mark down to −14.3 eV, and can pull its centre too, which comes out at −6.34 eV, so neither is given as a value.", "The highest energy at which Rb 4p holds most of the states is −8.82 eV, and the next band begins 3.15 eV above that.", "The remaining notes are on the crystal's structure and ground state.", "The crystal's relaxation moved far from the starting structure."]}, "run_times": {"this_property": ["Our DFT code, r²SCAN+rVV10 single point with density of states (12 atoms, 48 k-points, 567-point k-mesh for the density of states): 38 s on 16 vCPUs (Intel Xeon)."]}}